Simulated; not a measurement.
{"formula": "FrCmSe4", "space_group": "P4/nbm", "property": "magnetocrystalline anisotropy and orbital moments", "method": {"name": "r²SCAN with spin–orbit coupling, in the projected form, self-consistently", "program": "dft", "known_error": "On insulators with first-row d³ or high-spin d⁵ ions in our tests, it missed the measured anisotropy by up to 0.35 meV per magnetic atom. On eight of those in the DFT code, second variation missed by up to 0.13 meV, which was half of that crystal's measured value, and gave the wrong sign for one with a tiny anisotropy. r²SCAN has no unique form for spins that can tilt. On 60 random magnets with small cells, in the DFT code but with older PAW data and coarser k-meshes, the spin–orbit part in its multicollinear form, which we trust less, differed from the projected form's by a median of 21%, and had the other sign for 6."}, "notes": ["In the calculated order, spins are opposed in all of the Cm–Cm pairs at 4.48 Å and in none at 6.34 Å. The real crystal's pattern can be another.", "The anisotropy is for 0 K, and includes the dipolar energy.", "The remaining notes are on the crystal's structure and ground state.", "Nearly all the compounds of Cm and Fr from which the hull is built are copies of like elements' compounds, so a missing competing phase is likelier than usual.", "r²SCAN+rVV10 can choose the wrong magnetic order, or give one to a crystal that really has none."], "caution": "The crystal's structure or ground state is in some doubt; see the notes after the results.", "structure": {"origin_choice": 2, "cell": {"a": 6.342, "c": 9.122}, "sites": [["Fr", "2a", 0.25, 0.25, 0], ["Cm", "2b", 0.25, 0.25, 0.5], ["Se", "8m", 0.1162, 0.8838, 0.3098]], "relaxed_in": "r²SCAN+rVV10", "starting_structure": "a guess, made by putting other elements into another crystal's structure, with its cell estimated from like compounds, by learned potentials and a fit to DFT's volumes"}, "values": {"anisotropy_constant_MJ_per_m3": -0.16, "anisotropy_energy_meV_per_magnetic_atom": -0.18, "easy_plane_at_right_angles_to": "c", "direction_is_clear_of_the_known_error": false}, "ground_state": {"method": "r²SCAN+rVV10", "program": "dft", "energy_above_hull_meV_per_atom": 0, "magnetic_order": "antiferromagnetic"}, "notes_on_the_results": {"notes": ["The anisotropy is from self-consistent runs with spin–orbit coupling, which is too strong in a 5f shell for second variation. In r²SCAN, without the coupling, the spin moments within atomic spheres are Cm ±6.80 μB. Without spin–orbit coupling, and on a rough k-mesh, the gap is about 1.1 eV. With the coupling, the narrowest in the self-consistent runs is 0.99 eV.", "The spins come out lying in the plane at right angles to c. Along c they cost 0.183 meV per magnetic atom more, so K = −0.160 MJ/m³, to within about 0.001 from the k-points. Within the plane, [110] is easier than a by 0.080 meV per magnetic atom. K is less than semilocal functionals can miss by for half-filled f shells, so which direction is easier isn't settled.", "The half-filled 5f shell's orbital moment isn't found here, so no magnetisation, anisotropy field or hardness is given. None of our tests had such a shell.", "The dipolar part is summed over the spin density of the run without spin–orbit coupling. It leaves out each atom's field on itself, taking an atom to be all the points that lie nearest to it.", "In its projected form, r²SCAN sees the spin density only along the direction that is being tested, so a tilt of the spins away from that direction has no exchange field.", "The finest k-mesh has 108 points, with a smearing of 0.05 eV. The directions are compared by their free energies at that smearing. The PAW data and the cutoff, of 528 eV, are the defaults of the DFT code.", "The remaining notes are on the crystal's structure and ground state.", "At its size, the gap in r²SCAN+rVV10 is typically 20 to 40% too narrow, by our tests, and can be under half the real one."]}, "run_times": {"this_property": ["r²SCAN single point, 2 runs (12 atoms, spin-polarised): 21 s (75 k-points) and 22 s (32 k-points) on 16 vCPUs (Intel Xeon).", "NumPy and SciPy, dipolar sum over the spin density: 10 s on 16 vCPUs (Intel Xeon).", "r²SCAN single point with force-theorem magnetic anisotropy, continued from the converged state (12 atoms, 75 k-points, spin-polarised): 86 s on 16 vCPUs (Intel Xeon).", "r²SCAN+SOC single point, 6 runs (12 atoms, non-collinear): from 61 s (75 k-points) to 2.7 min (108 k-points) on 16 vCPUs (Intel Xeon), summing to 11 min.", "Together these used 3.6 vCPU-hours."]}}